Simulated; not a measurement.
{"formula": "Ti5TaFe6", "space_group": "Cmmm", "property": "plasma frequency and Fermi velocity", "method": {"name": "r²SCAN", "program": "The DFT code and BoltzTraP2 26.3.1", "known_error": "In our tests on 28 metals, its plasma frequencies missed the measured ones by 13% in the median and were mostly too high, most of all in the magnets Fe and FeSn, at 1.7 and 2.6 times the measured."}, "notes": ["The sums over the Fermi surface are at 300 K, without spin–orbit coupling. The plasma frequency is Drude's, unscreened. All electrons are taken to have one mean free path λ, which isn't calculated. Correlations that make electrons heavier are left out.", "These are the figures of the magnetic order that is given, and can change much with that order.", "The remaining notes are on the crystal's structure and ground state.", "r²SCAN puts the magnetic metals Cr, Fe and Co too low in energy beside many of their compounds, so one that has been made can seem unstable, most of all where that element is among its competing phases.", "r²SCAN can give a metal moments that are too large, or that the real one lacks, and can choose the wrong order."], "caution": "Some of these results are doubtful; see the notes after them.", "structure": {"cell": {"a": 4.207, "b": 12.616, "c": 5.948}, "sites": [["Ti", "2a", 0, 0, 0], ["Ti", "4i", 0, 0.3331, 0], ["Ti", "4j", 0, 0.3316, 0.5], ["Ta", "2d", 0, 0, 0.5], ["Fe", "4l", 0, 0.5, 0.2494], ["Fe", "8n", 0, 0.1667, 0.2493]], "relaxed_in": "r²SCAN", "starting_structure": "a calculated one from the Alexandria database"}, "values": {"plasma_frequency_eV": 3.92, "rms_fermi_velocity_1e5_m_per_s": 3.85, "resistivity_times_mean_free_path_1e-16_ohm_m2": 13.5, "lowest_plasma_frequency_eV": 3.84, "highest_plasma_frequency_eV": 4.0, "resistivity_times_mean_free_path_along_best_axis_1e-16_ohm_m2": 13.1, "resistivity_times_mean_free_path_along_worst_axis_1e-16_ohm_m2": 14.1, "spin_polarisation_of_current_percent": 38}, "ground_state": {"method": "r²SCAN", "program": "dft", "energy_above_hull_meV_per_atom": 20, "magnetic_order": "ferrimagnetic", "kind_of_order_is_decided_in_this_method": false}, "notes_on_the_results": {"notes": ["The plasma frequency is 4.00 eV along a, 3.93 along c and 3.84 along b, with a root mean square of 3.92.", "The resistivity times λ is 13.1 × 10⁻¹⁶ Ω m² along a, 13.5 along c and 14.1 along b, with a harmonic mean of 13.5.", "The mean plasma frequency is 3.26 eV for the majority spin and 2.19 eV for the minority spin, which add in squares. In these sums the two spins have 0.43 and 0.10 states per eV and atom, with root-mean-square velocities of 3.53 and 5.03 × 10⁵ m/s. With one relaxation time, the current's spin polarisation is 38%, in favour of the majority spin.", "A check of the slopes at some points suggests that the interpolation makes the plasma frequency about 4% too low.", "The remaining notes are on the crystal's structure and ground state.", "The magnetic order is undecided, since the lowest states are too close to rank with confidence."]}, "run_times": {"this_property": ["r²SCAN single point with band energies, 45 runs (12 atoms, 540 k-points, spin-polarised): from 29 s (bands at 99 k-points) to 93 s (bands at 476 k-points) on 16 vCPUs, summing to 32 min.", "BoltzTraP2, band interpolation and Boltzmann transport, 4 runs (12 atoms, 18 bands): from 9 s (99 irreducible k-points) to 20 s (1,530 irreducible k-points) on 4 vCPUs (AMD EPYC), summing to 51 s.", "BoltzTraP2, band interpolation and Boltzmann transport, 2 runs (12 atoms, 18 bands): 68 s (4,048 irreducible k-points) and 8.2 min (10,958 irreducible k-points) on 32 vCPUs (AMD EPYC).", "Together these used 14 vCPU-hours."]}}